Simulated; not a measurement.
{"material": "Si/Ge on Si(110)", "family": "junctions of silicon, germanium and tin", "design": {"substrate": "Si", "face": "110", "first": "Si", "second": "Ge"}, "junction": "Si/Ge on Si(110)", "substrate": "Si", "face": "110", "method": "VASP. Each layer is strained to the substrate's lattice and relaxed in r²SCAN+rVV10. Its band edges are HSE06's, plus the shift that spin–orbit coupling gives the valence edge in r²SCAN. A superlattice of the two, relaxed in r²SCAN, lines them up. An alloy's conduction edge is the centre of its lowest unfolded valley.", "check_against_measurements": {"summary": "Against 19 measured junctions on (001), the barrier for holes missed by 0.10 eV on average, which passed narrowly. Most were measured by only one laboratory each, 17 have pure silicon as one side, and only three differ in tin, by up to 10%. The four barriers for electrons all join silicon to alloys with at most 35% germanium, so those in germanium-rich or tin alloys are unchecked, as are junctions of germanium with its tin alloys, the (110) face and the gaps.", "properties": {"barrier for holes": {"bar": "met", "least_change_taken_as_resolved": "0.2 eV"}, "barrier for electrons": {"bar": "missed, with only four measured junctions against the six needed, though those were 0.05 eV off on average", "least_change_taken_as_resolved": "0.2 eV"}}}, "limits": "The atoms are at rest and the interfaces abrupt. Each layer is taken as coherent and uniform, whether or not it could be grown so. This method's gaps are mostly too small, by up to about 0.3 eV in cubic III–V compounds, 0.5 in cubic II–VI ones and 0.9 in ZnO, so it can close a narrow gap that is really open.", "definition": "A barrier is the step in energy that a carrier meets in passing from the first layer into the second, as the mean of the superlattice's two interfaces. For electrons it is the second layer's conduction edge less the first's, and for holes the first layer's valence edge less the second's.", "barriers_eV": {"HSE06": {"electrons": 0.144, "holes": -1.047}, "HSE06 with spin–orbit coupling": {"electrons": 0.144, "holes": -1.094}}, "alignment_as_calculated": "of type II, with electrons in the first layer and holes in the second, whose edges lie 0.03 eV apart (within the method's error of touching), though its smaller barrier is near enough to zero for the method's error to change the type", "first_layer": {"material": "Si", "cell": "four atoms", "unstrained_a_by_Vegards_law_A": 5.432, "mean_strain_in_plane_percent": 0.0, "strain_along_growth_axis_percent": -0.0, "mean_tensile_stress_in_plane_GPa": 0.0, "mean_bond_lengths_A": {"Si–Si": 2.352}, "band_gap_eV": {"HSE06": 1.138, "HSE06 with spin–orbit coupling": 1.123}, "HSE06_valleys_above_conduction_edge_eV": {"Δ": [-0.0, -0.0, 0.0], "X": [0.15, 0.15, 0.15], "L": [1.1, 1.1, 1.1, 1.1], "Γ": [2.18]}, "r2SCAN_splitting_of_top_two_valence_bands_eV": 0.0, "structure_before_relaxing": {"cell_A": [[3.841, 0.0, 0.0], [0.0, 5.432, 0.0], [0.0, 0.0, 3.841]], "symbols": ["Si", "Si", "Si", "Si"], "positions_A": [[0.0, 0.0, 0.96], [0.0, 1.358, 2.881], [1.92, 2.716, 2.881], [1.92, 4.074, 0.96]]}, "structure_after_relaxing": {"cell_A": [[3.841, 0.0, 0.0], [0.0, 5.432, 0.0], [0.0, 0.0, 3.841]], "symbols": ["Si", "Si", "Si", "Si"], "positions_A": [[0.0, 0.0, 0.96], [0.0, 1.358, 2.881], [1.92, 2.716, 2.881], [1.92, 4.074, 0.96]]}}, "second_layer": {"material": "Ge", "cell": "four atoms", "unstrained_a_by_Vegards_law_A": 5.65, "mean_strain_in_plane_percent": -3.86, "strain_along_growth_axis_percent": 2.18, "mean_tensile_stress_in_plane_GPa": -7.5, "mean_bond_lengths_A": {"Ge–Ge": 2.403}, "band_gap_eV": {"HSE06": 0.235, "HSE06 with spin–orbit coupling": 0.173}, "HSE06_valleys_above_conduction_edge_eV": {"X": [0.79, 0.79, -0.0], "Δ": [0.6, 0.6, 0.05], "L": [0.93, 0.93, 0.12, 0.12], "Γ": [0.78]}, "r2SCAN_splitting_of_top_two_valence_bands_eV": 0.193, "structure_before_relaxing": {"cell_A": [[3.841, 0.0, 0.0], [0.0, 5.432, 0.0], [0.0, 0.0, 4.091]], "symbols": ["Ge", "Ge", "Ge", "Ge"], "positions_A": [[0.0, 0.0, 1.023], [0.0, 1.358, 3.068], [1.92, 2.716, 3.068], [1.92, 4.074, 1.023]]}, "structure_after_relaxing": {"cell_A": [[3.841, 0.0, 0.0], [0.0, 5.432, 0.0], [0.0, 0.0, 4.082]], "symbols": ["Ge", "Ge", "Ge", "Ge"], "positions_A": [[0.0, 0.025, 1.021], [-0.0, 1.333, 3.062], [1.92, 2.741, 3.062], [1.92, 4.049, 1.021]]}}, "superlattice_before_relaxing": {"cell_A": [[3.841, 0.0, 0.0], [0.0, 5.432, 0.0], [0.0, 0.0, 31.693]], "symbols": ["Si", "Si", "Si", "Si", "Si", "Si", "Si", "Si", "Si", "Si", "Si", "Si", "Si", "Si", "Si", "Si", "Ge", "Ge", "Ge", "Ge", "Ge", "Ge", "Ge", "Ge", "Ge", "Ge", "Ge", "Ge", "Ge", "Ge", "Ge", "Ge"], "positions_A": [[0.0, 0.0, 0.96], [0.0, 1.358, 2.881], [1.92, 2.716, 2.881], [1.92, 4.074, 0.96], [0.0, 0.0, 4.801], [0.0, 1.358, 6.722], [1.92, 2.716, 6.722], [1.92, 4.074, 4.801], [0.0, 0.0, 8.642], [0.0, 1.358, 10.563], [1.92, 2.716, 10.563], [1.92, 4.074, 8.642], [0.0, 0.0, 12.483], [0.0, 1.358, 14.404], [1.92, 2.716, 14.404], [1.92, 4.074, 12.483], [0.0, 0.025, 16.385], [0.0, 1.333, 18.426], [1.92, 2.741, 18.426], [1.92, 4.049, 16.385], [0.0, 0.025, 20.467], [0.0, 1.333, 22.508], [1.92, 2.741, 22.508], [1.92, 4.049, 20.467], [0.0, 0.025, 24.549], [0.0, 1.333, 26.59], [1.92, 2.741, 26.59], [1.92, 4.049, 24.549], [0.0, 0.025, 28.631], [0.0, 1.333, 30.672], [1.92, 2.741, 30.672], [1.92, 4.049, 28.631]]}, "superlattice_after_relaxing": {"cell_A": [[3.841, 0.0, 0.0], [0.0, 5.432, 0.0], [0.0, 0.0, 31.693]], "symbols": ["Si", "Si", "Si", "Si", "Si", "Si", "Si", "Si", "Si", "Si", "Si", "Si", "Si", "Si", "Si", "Si", "Ge", "Ge", "Ge", "Ge", "Ge", "Ge", "Ge", "Ge", "Ge", "Ge", "Ge", "Ge", "Ge", "Ge", "Ge", "Ge"], "positions_A": [[-0.0, -0.014, 0.986], [-0.0, 1.362, 2.888], [1.92, 2.712, 2.888], [1.92, 4.088, 0.986], [-0.0, -0.001, 4.804], [-0.0, 1.358, 6.723], [1.92, 2.716, 6.723], [1.92, 4.075, 4.804], [0.0, -0.0, 8.643], [0.0, 1.359, 10.562], [1.92, 2.715, 10.562], [1.92, 4.074, 8.643], [0.0, -0.004, 12.478], [0.0, 1.372, 14.379], [1.92, 2.702, 14.379], [1.92, 4.078, 12.478], [0.0, 0.038, 16.356], [0.0, 1.329, 18.413], [1.92, 2.745, 18.413], [1.92, 4.036, 16.356], [0.0, 0.027, 20.46], [0.0, 1.331, 22.505], [1.92, 2.743, 22.505], [1.921, 4.047, 20.46], [0.0, 0.027, 24.55], [0.0, 1.331, 26.595], [1.92, 2.743, 26.595], [1.92, 4.047, 24.55], [0.0, 0.029, 28.643], [-0.0, 1.32, 30.701], [1.92, 2.754, 30.701], [1.92, 4.045, 28.643]]}, "run_times": ["r²SCAN+rVV10 relaxation of a strained layer in VASP, 2 runs (4 atoms): 40 to 193 s each on 16 vCPUs (AMD EPYC, Intel Xeon).", "r²SCAN and HSE06 levels of a strained layer in VASP, 2 runs (4 atoms): 31 to 400 s each on 16 vCPUs (AMD EPYC, Intel Xeon).", "r²SCAN levels of a strained layer, without and with spin–orbit coupling, in VASP, 2 runs (4 atoms): 21 to 54 s each on 16 vCPUs (Intel Xeon).", "r²SCAN relaxation of the superlattice in VASP (32 atoms): 274 s on 16 vCPUs (Intel Xeon)."]}